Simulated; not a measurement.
{"formula": "NiMn3Cr2(PO4)6", "space_group": "P1", "property": "refractive index and optical absorption", "method": {"name": "r²SCAN+U by independent particles, moved to HSE06's gap, without excitons, local fields, phonons or spin–orbit coupling", "program": "dft", "known_error": "We have no test on magnets, and in our tests on 54 other crystals with direct gaps over 1.2 eV, it missed the refractive index measured below the gap by 3% on average."}, "notes": ["The onsets share the error of HSE06's gap. In our tests on 44 magnetic insulators of 3d metals, HSE06 missed the measured gap, mostly an edge of absorption, by 0.7 eV on average, and was usually too wide.", "Coordinates of k are in the reciprocal axes of the conventional cell.", "The remaining notes are on the crystal's structure and ground state.", "In our tests on oxides, the gap in r²SCAN with a U missed measured ones by 0.5 eV on average, and was about as often too wide as too narrow.", "r²SCAN+U can choose the wrong magnetic order, or give one to a crystal that really has none.", "With a U, an order of the d orbitals can distort a crystal far more than it really does."], "caution": "Some of these results are doubtful; see the notes after them.", "structure": {"cell": {"a": 8.215, "b": 8.224, "c": 8.322, "alpha": 61.98, "beta": 62.04, "gamma": 62}, "sites": [["Ni", "1a", 0, 0, 0], ["Mn", "1a", 0.2072, 0.218, 0.2167], ["Mn", "1a", 0.4994, 0.5037, 0.4994], ["Mn", "1a", 0.7174, 0.7071, 0.7177], ["Cr", "1a", 0.3595, 0.3555, 0.3595], ["Cr", "1a", 0.8554, 0.8596, 0.8581], ["P", "1a", 0.1077, 0.4059, 0.8055], ["P", "1a", 0.3161, 0.8979, 0.6128], ["P", "1a", 0.402, 0.8156, 0.112], ["P", "1a", 0.6058, 0.3118, 0.9034], ["P", "1a", 0.8091, 0.1065, 0.4072], ["P", "1a", 0.9026, 0.6097, 0.3069], ["O", "1a", 0.0478, 0.2494, 0.8293], ["O", "1a", 0.1071, 0.4433, 0.2982], ["O", "1a", 0.1095, 0.9114, 0.7568], ["O", "1a", 0.1769, 0.377, 0.9564], ["O", "1a", 0.2508, 0.8371, 0.0467], ["O", "1a", 0.2682, 0.4315, 0.5973], ["O", "1a", 0.3137, 0.1022, 0.4624], ["O", "1a", 0.3516, 0.9743, 0.1874], ["O", "1a", 0.3643, 0.7465, 0.5252], ["O", "1a", 0.4246, 0.6051, 0.2722], ["O", "1a", 0.4467, 0.2975, 0.1073], ["O", "1a", 0.4692, 0.8382, 0.6992], ["O", "1a", 0.5313, 0.3696, 0.7404], ["O", "1a", 0.6004, 0.2714, 0.4283], ["O", "1a", 0.6093, 0.8003, 0.9661], ["O", "1a", 0.6838, 0.4601, 0.874], ["O", "1a", 0.7417, 0.5319, 0.3584], ["O", "1a", 0.7551, 0.1066, 0.9141], ["O", "1a", 0.7852, 0.9545, 0.6138], ["O", "1a", 0.8359, 0.0489, 0.25], ["O", "1a", 0.8714, 0.6846, 0.4542], ["O", "1a", 0.9178, 0.7546, 0.102], ["O", "1a", 0.9477, 0.6138, 0.7863], ["O", "1a", 0.9657, 0.1756, 0.3758]], "relaxed_in": "r²SCAN+U (U = 2.4 eV on Ni, 1.7 eV on Mn and 1 eV on Cr)", "starting_structure": "a calculated one from the Alexandria database"}, "values": {"refractive_index_at_long_wavelengths": 1.96, "electronic_permittivity": 3.83, "refractive_index_at_589_nm": 2.16, "refractive_index_at_589_nm_by_polarisation": {"at 43° from a": 2.15, "at 34° from c": 2.16, "at 27° from b": 2.18}, "birefringence_at_long_wavelengths": 0.05, "birefringence_at_589_nm": 0.028, "abbe_number": null, "onset_of_direct_absorption_at_1_per_μm_eV": 2.12, "onset_above_band_gap_eV": 0.13, "onset_of_direct_absorption_at_10_per_μm_eV": 2.8, "direct_absorption_at_589_nm_per_μm": 0.8, "efficiency_of_an_ideal_solar_cell_0.5_μm_thick_by_direct_absorption_percent": 18.3}, "ground_state": {"method": "r²SCAN+U", "program": "dft", "energy_above_hull_meV_per_atom": 86, "magnetic_order": "ferrimagnetic", "kind_of_order_is_decided_in_this_method": false}, "notes_on_the_results": {"notes": ["Every transition is moved up by 1.22 eV, which makes the least direct gap 2.04 eV, as in HSE06. The band gap in HSE06 is 2.00 eV, and without phonons nothing is absorbed between the two.", "The transition across r²SCAN+U's least direct gap, at the zone-boundary point k = (0.5, 0.5, 0), is forbidden or nearly so: its Kane energy 2|p|²/m is under 0.01 eV. No transition at that point up to 3.0 eV higher has a mean Kane energy of 1 eV.", "Some polarisation reaches 1 per μm at 2.08 eV, and at 2.18 eV all of them do, a spread of 0.10 eV. The first polarisation lies nearly perpendicular to the ab plane and the last at 12° from a, 74° apart.", "Up to 9 eV, the mean ε₂, smoothed by 0.1 eV, has peaks of 2.6 at 3.1 eV and 2.5 at 6.7 eV.", "Light of 589 nm lies above the direct gap, so the index there is the real part of a complex one, which we haven't tested and which can change fast with the wavelength. The mean index rises by 0.1200 from 656 to 486 nm, for an Abbe number of 9.7, which doesn't count, since the crystal absorbs at or near those wavelengths.", "Sunlight (AM1.5G) offers 14.7 mA/cm² above the band gap of 2.00 eV, of which a film 500 nm thick on a mirror, with no reflection at its front, absorbs 11.8. With only the radiative loss of a perfect absorber with that gap, a film's efficiency would be 18.3%. That is as uncertain as the absorption near the edge.", "The shift exceeds the gap that it corrects, so the strength of the absorption near the edge is uncertain. Where that absorption is strong, the index is uncertain too, even at long wavelengths. In a magnet one shift for all transitions is crude, and those within an ion's own shell, which colour many such crystals, are missing.", "The remaining notes are on the crystal's structure and ground state.", "The crystal's relaxation began in space group R3 with 36 atoms in the primitive cell, and didn't keep that symmetry.", "The magnetic order is undecided, since the lowest states are too close to rank with confidence.", "The gap depends on the order: in r²SCAN+U and on the same k-points, another state, with opposed spins and no net moment, has a gap that is 0.19 eV wider."]}, "run_times": {"this_property": ["HSE06 single point with band energies (36 atoms, 3×3×3 k-mesh, bands at 8 k-points, spin-polarised): 4.0 min on 16 vCPUs (AMD EPYC).", "r²SCAN+U single point with independent-particle optics (36 atoms, 144 k-points, 36-point k-mesh for the optics, 262 bands, k·p interpolation between the k-points, spin-polarised): 3.2 min on 16 vCPUs (AMD EPYC).", "r²SCAN+U single point with independent-particle optics (36 atoms, 144 k-points, 1 k-point for the optics, 75 empty bands, spin-polarised): 5.0 min on 16 vCPUs (AMD EPYC).", "Together these used 3.2 vCPU-hours."]}}